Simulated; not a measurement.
{"material": "amorphous Al₅₃Si₃₄Y₁₃ oxide", "family": "silicate glasses and oxynitrides", "design": {"base": "Al", "second": "Y", "second_percent": 13, "third": "Si", "third_percent": 34, "fourth": null, "fourth_percent": 0, "nitrogen": 0}, "nominal_atomic_percent": {"Al": 19.85, "O": 62.55, "Si": 12.73, "Y": 4.87}, "method": "One cell of this glass, which learned potentials quenched from the melt and DFT then relaxed. One cell's values scatter about the glass's. Springs kept the hot anions from pairing. So fast a quench leaves more disorder than a real glass has, and the composition may really crystallise or unmix. VASP then calculated the cells in r²SCAN+rVV10 at one k-point, without spin. A cell counts as relaxed if no force is over 0.15 eV/Å. A learned potential proposes how the ions follow a strain or a field, and directions in which it slides are pinned. That can leave one cell's modulus a fifth too high. The moduli are Voigt's averages, an upper bound. Neighbours are counted within 1.32 times the cation's usual distance to its three nearest anions, and their means are over the cations. The mean bond length averages each kind of bond's median. The formation energy is from the elements' crystals and molecules, whose runs had their own cutoff and k-meshes, with no correction. The electrons' responses are plain r²SCAN's. The spectrum is of independent electrons on a finer mesh, with the empty bands raised by HSE06's shift. Tauc's line is fitted where α is 30,000 to 200,000 per cm, and no gap is given where it ends well below the cells' lowest transitions. The index is at 633 nm, from ε∞ in a finite field, with that spectrum's dispersion.", "check_against_measurements": {"summary": "Against measurements on dense films and bulk glasses of oxides and oxynitrides, this method's mean error, and its root-mean-square error in a change, were: density 1% low and 5% (45 cases); Young's modulus 18% low and 21% (29 cases); index 1% high and 3% (34 cases); dielectric constant κ 3% low and 37% (76 cases); Tauc gap 13% low and 23% (31 cases, and 1 with no value). Over amorphous materials of all sorts, they were 1% high and 2% for 50 bond lengths, and 1% high and 13% for 53 coordination numbers. No formation energy or thermal conductivity was compared.", "properties": {"density": {"bar": "met", "least_change_taken_as_resolved": "12%"}, "Young's modulus": {"bar": "missed, with an error in a change of 21% (23% among films), against a bar of 11% and 64% for predicting no change", "least_change_taken_as_resolved": "26%"}, "refractive index": {"bar": "missed, with an error in a change of 4.1% among films, against a bar of 3.5% and 19% for predicting no change", "least_change_taken_as_resolved": "7%"}, "dielectric constant κ": {"bar": "missed, with an error in a change of 37% (45% among films), against a bar of 15% and 90% for predicting no change", "least_change_taken_as_resolved": "45%"}, "Tauc gap": {"bar": "missed, with an error in a change of 23%, against a bar of 9% and 39% for predicting no change", "least_change_taken_as_resolved": "26%"}, "mean bond length": {"bar": "missed, with an error in a change of 2.7% among films, against a bar of 2% and 22% for predicting no change", "least_change_taken_as_resolved": "4%"}, "mean coordination number": {"bar": "missed, with an error in a change of 13% (15% among films), against a bar of 10% and 69% for predicting no change", "least_change_taken_as_resolved": "17%"}}}, "atoms_in_the_cell": {"Al": 19, "O": 62, "Si": 13, "Y": 5}, "density_g_per_cm3": 3.143, "youngs_modulus_gpa": 98.436, "mean_coordination": 4.405, "mean_bond_length_angstrom": 1.825, "formation_energy_ev_per_atom": -3.204, "static_dielectric_constant": 7.576, "refractive_index": 1.649, "tauc_gap_ev": 6.304, "bulk_modulus_gpa": 53.492, "shear_modulus_gpa": 41.245, "electronic_dielectric_constant": 2.678, "hse06_gap_between_levels_at_gamma_ev": 6.11, "failures": [], "structure_from_the_learned_potential": {"cubic_cell_side_angstrom": 10.737, "positions_angstrom": {"Al": [[8.955, 1.974, 8.517], [9.21, 7.114, 9.532], [0.697, 9.266, 5.383], [4.48, 3.823, 1.966], [1.706, 4.198, 5.137], [6.196, 6.865, 8.849], [4.625, 5.523, 4.164], [7.044, 7.6, 3.191], [9.946, 6.692, 1.818], [0.84, 0.552, 7.808], [10.37, 4.668, 7.723], [1.078, 10.511, 2.486], [6.294, 2.778, 4.268], [3.523, 6.078, 9.117], [6.684, 8.909, 0.166], [2.036, 3.221, 9.273], [8.574, 3.387, 5.679], [6.262, 2.181, 7.545], [9.021, 9.593, 1.861]], "O": [[3.744, 1.391, 10.179], [6.851, 2.688, 5.941], [7.041, 6.684, 7.4], [1.279, 7.594, 5.782], [7.53, 7.417, 4.973], [2.336, 2.605, 5.598], [4.575, 7.676, 8.789], [4.989, 3.758, 3.674], [7.82, 3.561, 3.825], [5.892, 9.407, 7.317], [5.292, 5.63, 9.674], [9.896, 2.494, 4.905], [1.498, 8.416, 10.52], [1.583, 2.607, 0.127], [6.546, 1.329, 3.254], [3.305, 7.972, 1.588], [8.757, 7.941, 2.327], [3.604, 0.275, 4.753], [7.465, 1.105, 8.19], [1.04, 3.83, 3.565], [9.891, 0.771, 7.637], [1.403, 0.05, 6.145], [3.406, 2.507, 1.916], [6.97, 5.843, 2.834], [10.151, 2.283, 2.147], [2.145, 1.762, 8.198], [7.45, 7.647, 9.806], [5.951, 7.783, 1.367], [8.798, 0.088, 3.091], [9.786, 8.778, 9.61], [6.584, 9.381, 3.379], [9.146, 3.391, 7.455], [2.677, 6.12, 7.6], [9.849, 8.983, 6.1], [0.914, 10.633, 9.397], [5.02, 7.354, 3.669], [9.734, 6.308, 8.034], [6.249, 3.438, 8.733], [10.594, 9.977, 1.134], [7.784, 10.133, 0.758], [8.173, 3.929, 1.302], [0.451, 4.911, 6.173], [3.597, 4.036, 9.232], [7.234, 10.697, 5.416], [0.918, 6.884, 1.857], [5.659, 5.45, 5.552], [8.349, 5.169, 5.755], [3.48, 10.132, 8.355], [3.806, 7.952, 6.002], [9.672, 6.115, 0.166], [2.584, 6.113, 10.577], [0.755, 9.335, 3.671], [9.202, 2.264, 10.217], [0.572, 4.107, 9.06], [5.445, 3.547, 0.547], [2.948, 5.564, 5.014], [5.58, 9.767, 9.908], [2.271, 0.229, 1.35], [4.674, 1.536, 7.587], [1.181, 1.184, 3.739], [4.211, 5.588, 2.225], [9.561, 5.41, 2.941]], "Si": [[4.859, 9.278, 8.562], [5.197, 3.994, 9.768], [2.756, 1.626, 0.768], [0.096, 2.528, 3.601], [2.282, 1.096, 5.069], [4.607, 7.192, 2.078], [7.349, 0.006, 3.826], [8.1, 4.723, 2.711], [7.032, 6.141, 5.898], [2.039, 7.285, 0.79], [2.697, 6.836, 6.163], [3.591, 1.001, 8.606], [0.334, 9.484, 10.296]], "Y": [[10.368, 3.86, 0.443], [8.098, 1.735, 1.323], [8.194, 9.995, 7.212], [5.047, 9.413, 5.2], [9.892, 6.795, 5.775]]}}, "structure_relaxed_by_dft": {"cubic_cell_side_angstrom": 10.693, "positions_angstrom": {"Al": [[8.926, 1.952, 8.477], [9.186, 7.097, 9.486], [0.703, 9.212, 5.362], [4.47, 3.807, 1.961], [1.69, 4.179, 5.08], [6.173, 6.833, 8.865], [4.588, 5.517, 4.145], [7.009, 7.604, 3.175], [9.915, 6.703, 1.849], [0.852, 0.548, 7.766], [10.323, 4.677, 7.669], [1.096, 10.44, 2.462], [6.249, 2.781, 4.269], [3.518, 6.012, 9.098], [6.667, 8.902, 0.177], [2.04, 3.213, 9.213], [8.54, 3.368, 5.656], [6.25, 2.147, 7.513], [8.98, 9.609, 1.847]], "O": [[3.746, 1.378, 10.116], [6.83, 2.677, 5.927], [6.985, 6.642, 7.407], [1.273, 7.554, 5.794], [7.461, 7.407, 4.966], [2.319, 2.593, 5.546], [4.532, 7.609, 8.785], [4.945, 3.753, 3.671], [7.775, 3.565, 3.817], [5.878, 9.331, 7.314], [5.293, 5.592, 9.702], [9.847, 2.466, 4.869], [1.445, 8.326, 10.44], [1.584, 2.578, 0.101], [6.499, 1.345, 3.251], [3.297, 7.95, 1.52], [8.708, 7.954, 2.31], [3.598, 0.259, 4.703], [7.439, 1.07, 8.17], [1.018, 3.81, 3.507], [9.862, 0.75, 7.605], [1.405, 0.043, 6.108], [3.396, 2.495, 1.893], [6.908, 5.848, 2.838], [10.097, 2.254, 2.103], [2.144, 1.765, 8.138], [7.431, 7.631, 9.797], [5.945, 7.78, 1.382], [8.765, 0.116, 3.098], [9.722, 8.783, 9.524], [6.549, 9.366, 3.358], [9.121, 3.368, 7.418], [2.672, 6.029, 7.581], [9.796, 8.92, 6.031], [0.944, 10.602, 9.362], [4.954, 7.345, 3.659], [9.69, 6.299, 7.988], [6.252, 3.413, 8.697], [10.563, 9.926, 1.12], [7.745, 10.154, 0.748], [8.232, 4.008, 1.335], [0.433, 4.883, 6.108], [3.618, 3.999, 9.22], [7.198, 10.655, 5.418], [0.936, 6.843, 1.891], [5.613, 5.43, 5.536], [8.299, 5.148, 5.748], [3.447, 10.073, 8.292], [3.797, 7.906, 6.029], [9.669, 6.13, 0.189], [2.554, 6.03, 10.546], [0.796, 9.265, 3.653], [9.14, 2.283, 10.171], [0.58, 4.099, 8.998], [5.495, 3.481, 0.578], [2.92, 5.545, 4.983], [5.504, 9.705, 9.898], [2.294, 0.194, 1.332], [4.663, 1.511, 7.523], [1.173, 1.161, 3.697], [4.197, 5.57, 2.194], [9.494, 5.533, 3.098]], "Si": [[4.816, 9.211, 8.535], [5.218, 3.954, 9.757], [2.755, 1.6, 0.747], [0.082, 2.494, 3.557], [2.274, 1.079, 5.024], [4.585, 7.18, 2.058], [7.312, 0.031, 3.827], [8.08, 4.767, 2.756], [6.983, 6.122, 5.899], [2.02, 7.23, 0.777], [2.685, 6.787, 6.161], [3.579, 0.985, 8.546], [0.326, 9.448, 10.235]], "Y": [[10.354, 3.843, 0.418], [8.005, 1.804, 1.306], [8.177, 9.903, 7.195], [5.032, 9.354, 5.195], [9.85, 6.744, 5.603]]}}, "run_times": ["melt and quench on the learned potential PET-MAD-S 1.6 (with VASP's single points, to correct its pressure), 6 runs (96 to 104 atoms): 2,570 to 10,517 s each on 4 vCPUs (AMD EPYC, Intel Xeon).", "r²SCAN+rVV10 relaxation in VASP, 6 runs (96 to 104 atoms): 221 to 573 s each on 16 vCPUs (AMD EPYC, Intel Xeon).", "r²SCAN response to a field in VASP, 4 runs (96 to 99 atoms): 1,222 to 1,649 s each on 16 vCPUs (AMD EPYC).", "r²SCAN+rVV10 force constants in VASP, 4 runs (96 to 99 atoms): 440 to 637 s each on 16 vCPUs (AMD EPYC, Intel Xeon).", "r²SCAN+rVV10 elastic constants in VASP, with no result: 882 s on 16 vCPUs (AMD EPYC).", "HSE06 levels in VASP, 4 runs (96 to 99 atoms): 152 to 448 s each on 16 vCPUs (AMD EPYC, Intel Xeon).", "r²SCAN optical spectrum in VASP, 4 runs (96 to 99 atoms): 514 to 757 s each on 16 vCPUs (AMD EPYC).", "r²SCAN+rVV10 elastic constants in VASP, 5 runs (96 to 104 atoms): 660 to 1,057 s each on 16 vCPUs (AMD EPYC)."]}